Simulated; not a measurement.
{"formula": "YCu2InO4", "space_group": "P-3m1", "property": "spin–orbit splittings at the band edges", "method": {"name": "r²SCAN with spin–orbit coupling", "program": "dft", "known_error": "In our tests on 11 semiconductors with no atom heavier than tellurium, r²SCAN's split-off energies were typically 5% under the measured ones (in Carrier and Wei, arXiv:cond-mat/0403409), while its gaps are usually too narrow, and its spin splittings have had only one test against measurement (Sakano et al., arXiv:1205.3005)."}, "notes": ["The bands, and so the gap, were made self-consistent with spin–orbit coupling, with no atom moved.", "The crystal has an inversion, which with time reversal keeps every level twofold, so no band's spins are split.", "The remaining notes are on the crystal's structure and ground state.", "r²SCAN binds monovalent Cu in oxides too weakly against divalent Cu and the metal, by about 0.1 eV for each Cu atom in our test against measurement. So it makes Cu₂O unstable against CuO and Cu, though the real one is stable.", "r²SCAN puts Cu's and Ag's filled d levels too high, so such a compound's gap is typically 0.8 to 1.5 eV too narrow, and can close."], "structure": {"cell": {"a": 3.428, "c": 11.42}, "sites": [["Y", "1a", 0, 0, 0], ["Cu", "2d", "1/3", "2/3", 0.2528], ["In", "1b", 0, 0, 0.5], ["O", "2d", "1/3", "2/3", 0.0942], ["O", "2d", "1/3", "2/3", 0.4124]], "relaxed_in": "r²SCAN", "starting_structure": "a calculated one from the Open Quantum Materials Database"}, "values": {"r²SCAN_gap_without_the_coupling_eV": 0.91, "r²SCAN_gap_with_the_coupling_eV": 0.89, "valence_top_at": "H", "conduction_bottom_at": "Γ", "valence_spin_splitting_meV": 0, "valence_spin_splitting_coefficient_α_eV_Å": 0, "conduction_spin_splitting_meV": 0, "conduction_spin_splitting_coefficient_α_eV_Å": 0}, "ground_state": {"method": "r²SCAN", "program": "dft", "energy_above_hull_meV_per_atom": 40, "magnetic_order": "none"}, "notes_on_the_results": {"notes": ["Without the coupling, neither edge is a threefold level that lies clear of the other bands, so no split-off energy is given."]}, "run_times": {"this_property": ["r²SCAN+SOC single point with band energies (8 atoms, 144 k-points, with a search for the band edges over many further k-points): 11 s on 16 vCPUs (AMD EPYC)."]}}